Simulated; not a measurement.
{"formula": "Ba6SrMg5", "space_group": "Immm", "property": "relaxed structure and formation energy", "method": {"name": "r²SCAN", "program": "dft", "known_error": "On alloys and other crystals with few anions or none in our tests, it missed measured formation enthalpies by 0.05 eV per atom and volumes by 1.5% on average. Its competing phases and elements may have used any of our builds. Put on one zero, their energies agreed within 0.13 meV per atom in nine of ten, but about one magnetic run in fifty ended in another state."}, "notes": ["A learned potential took the relaxation's first steps, and DFT finished it. No distortion of lower symmetry was looked for, except any that an order of spins or orbitals brings, so the crystal may be unstable against one.", "The hull is built from a list of measured and predicted phases of these elements, in the same method. Most of those were relaxed by a learned potential and then loosely by DFT, which in a few left the potential's cell as it was.", "The states at the Fermi level are averaged over about 0.1 eV.", "A label such as Ba1 counts that element's sites, in the structure's order.", "The formation energy is relative to bcc Ba, fcc Sr (ferromagnetic in r²SCAN, unlike the real metal; the moments lower that metal by about 8 meV per Sr atom) and hcp Mg.", "Our list of phases has no other structure of this formula, so none was compared."], "structure": {"cell": {"a": 6.292, "b": 9.039, "c": 18.784}, "sites": [["Ba", "4g", 0, 0.276, 0], ["Ba", "8l", 0, 0.2367, 0.3252], ["Sr", "2b", 0, 0.5, 0.5], ["Mg", "2c", 0.5, 0.5, 0], ["Mg", "4i", 0, 0, 0.1527], ["Mg", "4j", 0.5, 0, 0.3329]], "relaxed_in": "r²SCAN", "before_relaxation": {"source": "a calculated one from the Alexandria database", "space_group": "Immm", "cell": {"a": 6.282, "b": 8.981, "c": 18.772}, "sites": [["Ba", "4g", 0, 0.274, 0], ["Ba", "8l", 0, 0.2376, 0.3253], ["Sr", "2b", 0, 0.5, 0.5], ["Mg", "2c", 0.5, 0.5, 0], ["Mg", "4i", 0, 0, 0.1534], ["Mg", "4j", 0.5, 0, 0.3333]]}}, "values": {"formation_energy_eV_per_atom": -0.02, "energy_above_hull_meV_per_atom": 50, "cohesive_energy_eV_per_atom": 1.9, "band_gap_eV": 0.0, "states_at_fermi_level_per_eV_per_atom": 0.95, "unenhanced_sommerfeld_coefficient_mJ_per_K2_per_mol_of_atoms": 2.25, "density_g_per_cm3": 3.21, "volume_Å3_per_atom": 44.51, "magnetic_order": "none", "dimensions_of_bonding": 3, "is_polar": false, "nearest_neighbours_Å": {"Ba–Mg": 3.74, "Ba–Sr": 4.02}, "neighbours": {"Ba1": "6 Mg (4 at 3.74 and 2 at 3.80 Å), 2 Sr at 4.02 Å and 1 Ba at 4.05 Å", "Ba2": "7 Mg at 3.81 to 3.97 Å, 1 Sr at 4.05 Å and 3 Ba (2 at 4.24 and 1 at 4.28 Å)", "Sr": "8 Ba (4 at 4.02 and 4 at 4.05 Å) and 4 Mg at 4.26 Å", "Mg1": "8 Ba (4 at 3.74 and 4 at 3.92 Å)", "Mg2": "8 Ba (2 at 3.80, 2 at 3.88 and 4 at 3.97 Å) and 2 Sr at 4.26 Å", "Mg3": "8 Ba (2 at 3.74 and 6 at 3.81 Å) [cube]"}, "lowest_mixture_of_other_formulas": [{"formula": "BaMg2", "space_group": "P6_3/mmc", "share_of_atoms": 0.525, "formation_energy_eV_per_atom": -0.097, "structure_is_from": "the Materials Project"}, {"formula": "Ba13Sr2", "space_group": "P-1", "share_of_atoms": 0.375, "formation_energy_eV_per_atom": -0.022, "structure_is_from": "Alexandria"}, {"formula": "SrMg2", "space_group": "P6_3/mmc", "share_of_atoms": 0.1, "formation_energy_eV_per_atom": -0.111, "structure_is_from": "the Materials Project"}], "energy_above_that_mixture_meV_per_atom": 50}, "notes_on_the_results": {"notes": ["The relaxed crystal is itself among the listed phases, one from Alexandria.", "No moments survive from a start with parallel spins. The first, coarse run had moments, which died in the relaxation."]}, "run_times": {"relaxation_and_ground_state": ["The learned potential PET-MAD, first guess at the structure, which DFT may not use (12 atoms): 15 s on 4 vCPUs (AMD EPYC).", "r²SCAN single point, 3 runs (12 atoms): from 15 s (64 k-points, light settings) to 40 s (64 k-points, spin-polarised, light settings) on 4 vCPUs (AMD EPYC), summing to 95 s.", "r²SCAN relaxation, 2 runs (12 atoms): 13 s (200 k-points, 2 steps) and 36 s (72 k-points, spin-polarised, 5 steps) on 16 vCPUs (AMD EPYC).", "r²SCAN single point with band energies (12 atoms, 120 k-points, bands at 77 k-points): 16 s on 16 vCPUs (AMD EPYC).", "Together these used 25 vCPU-minutes."]}}